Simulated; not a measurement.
{"formula": "Ag6S2F3", "space_group": "P-1", "property": "Bader charges", "method": {"name": "r²SCAN, with Bader's analysis of the density", "program": "our DFT code", "known_error": "In our tests on over 100 crystals, our DFT code's and VASP's mean charges of an element differed by 0.01 e in the median, and by about 0.3 e at most, in perchlorates, where our DFT code's match a calculation with all the electrons."}, "notes": ["Sites are numbered by element in the order of the structure's list, and are given only where an element's atoms differ by 0.05 e or more.", "A Bader charge is not an oxidation state: in a salt it's usually smaller, and in an alloy it also counts how the atoms share the space.", "Our own script averages the atoms' charges, and gives any maximum of the density on a bond between two like atoms of a non-metal or metalloid to those atoms.", "Electrons between the atoms, as in an electride, count as an atom's unless the density has a maximum there."], "structure": {"cell": {"a": 4.708, "b": 4.871, "c": 8.86, "alpha": 105.75, "beta": 102.97, "gamma": 92.93}, "sites": [["Ag", "2i", 0.1359, 0.5286, 0.8744], ["Ag", "2i", 0.247, 0.7463, 0.4488], ["Ag", "2i", 0.4088, 0.1287, 0.2272], ["S", "2i", 0.4183, 0.6215, 0.2067], ["F", "1a", 0, 0, 0], ["F", "2i", -0.003, 0.8056, 0.6275]], "relaxed_in": "r²SCAN", "starting_structure": "a calculated one from the Alexandria database"}, "values": {"mean_charges_e": {"Ag": 0.59, "S": -0.62, "F": -0.76}, "charges_of_unlike_sites_e": {"Ag1": 0.55, "Ag2": 0.59, "Ag3": 0.62}, "mean_basin_volumes_Å3": {"Ag": 18.3, "S": 19.9, "F": 13.3}}, "ground_state": {"method": "r²SCAN", "program": "our DFT code", "energy_above_hull_meV_per_atom": 44, "magnetic_order": "none"}, "run_times": {"this_property": ["Our DFT code, r²SCAN single point with Bader charges (11 atoms, 540 k-points): 25 s on 16 vCPUs (AMD EPYC)."]}}